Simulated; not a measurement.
{"formula": "LiMn6P4", "space_group": "P-6m2", "property": "band gap", "method": {"name": "HSE06, without phonons or spin–orbit coupling", "program": "dft", "known_error": "In our tests HSE06 closed several narrow gaps, of up to 0.3 eV, and an optical one of 0.75 eV. A zero can also be false where the real crystal has a lower symmetry."}, "notes": ["The run keeps the crystal's symmetry, so it could miss a gap that needs orbitals or charges to order.", "The remaining notes are on the crystal's structure and ground state.", "r²SCAN can give a metal moments that are too large, or that the real one lacks, and can choose the wrong order."], "caution": "The crystal's structure or ground state is in some doubt; see the notes after the results.", "structure": {"cell": {"a": 6.924, "c": 3.336}, "sites": [["Li", "1a", 0, 0, 0], ["Mn", "3j", 0.5348, 0.4652, 0], ["Mn", "3k", 0.2015, 0.7985, 0.5], ["P", "1c", "1/3", "2/3", 0], ["P", "3k", 0.8228, 0.1772, 0.5]], "relaxed_in": "r²SCAN", "starting_structure": "a calculated one, made by putting other elements into a structure from the Materials Project or the Crystallography Open Database and relaxing it with the learned potential PET-OMat"}, "values": {"band_gap_eV": 0.0}, "ground_state": {"method": "r²SCAN", "program": "dft", "energy_above_hull_meV_per_atom": 43, "band_gap_eV": 0.0, "magnetic_order": "antiferromagnetic", "kind_of_order_is_decided_in_this_method": false}, "notes_on_the_results": {"notes": ["The remaining notes are on the crystal's structure and ground state.", "The magnetic order is undecided, since the lowest states are too close to rank with confidence.", "In its magnetic order, a distortion shifts atoms by up to 0.03 Å, which is averaged out in the structure that is given."]}, "run_times": {"this_property": ["HSE06 single point with band energies (22 atoms, 64 k-points, bands at 9 k-points, spin-polarised): 7.3 min on 16 vCPUs (Intel Xeon).", "HSE06 single point (22 atoms, 64 k-points, spin-polarised): 82 s on 16 vCPUs (Intel Xeon).", "Together these used 2.3 vCPU-hours."]}}